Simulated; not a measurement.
{"formula": "Sc3CoRu2Sn3", "space_group": "P-62m", "property": "electric field gradients and quadrupole couplings", "method": {"name": "r²SCAN", "program": "dft", "known_error": "In our tests on 74 crystals, none a known magnet or with a U, 83 quadrupole couplings lay typically 10% from the measured ones, but small ones can be far off, and in four salts with nearly degenerate d orbitals Fe's Mössbauer splittings were mostly 1.6 to 3 times too large."}, "notes": ["The gradients are for atoms at rest. Vzz is the tensor's principal value of largest size. A coupling is the size of eQVzz/h, for the isotope's tabulated quadrupole moment Q (Stone, IAEA, INDC(NDS)-0833, 2021).", "Spin–orbit coupling is left out, which can move the gradients at and beside Sn. In our tests it moved some heavy elements' by next to nothing, and Bi's in Bi₂Se₃ by over half.", "The gradients are those of the magnetic state, whose order, uneven filling of the orbitals or slight distortion can give a site a gradient or an asymmetry that the structure's symmetry forbids. Where it makes a site's atoms differ, the largest is given. An NQR line leaves out the hyperfine field of that order, which would split it.", "The remaining notes are on the crystal's structure and ground state.", "r²SCAN puts the magnetic metals Cr, Fe and Co too low in energy beside many of their compounds, so one that has been made can seem unstable, most of all where that element is among its competing phases.", "r²SCAN can give a metal moments that are too large, or that the real one lacks, and can choose the wrong order."], "caution": "Some of these results are doubtful; see the notes after them.", "structure": {"cell": {"a": 7.478, "c": 3.363}, "sites": [["Sc", "3f", 0.3932, 0, 0], ["Co", "1a", 0, 0, 0], ["Ru", "2d", "1/3", "2/3", 0.5], ["Sn", "3g", 0.7309, 0, 0.5]], "relaxed_in": "r²SCAN", "starting_structure": "a calculated one from the Alexandria database"}, "values": {"sites": {"Sc": {"Vzz_1e21_V_per_m2": 2.15, "asymmetry": 0.04, "Vzz_axis": "at right angles to c (towards a neighbouring Co)", "isotope": "45Sc", "quadrupole_coupling_size_MHz": 11.4, "highest_NQR_line_MHz": 2.45}, "Co": {"Vzz_1e21_V_per_m2": 12.2, "asymmetry": 0.0, "isotope": "59Co", "quadrupole_coupling_size_MHz": 124, "highest_NQR_line_MHz": 26.6}, "Ru": {"Vzz_1e21_V_per_m2": 7.25, "asymmetry": 0.0, "isotope": "101Ru", "quadrupole_coupling_size_MHz": 80.6, "highest_NQR_line_MHz": 24.2}, "Sn": {"Vzz_1e21_V_per_m2": 12.8, "asymmetry": 0.16}}}, "ground_state": {"method": "r²SCAN", "program": "dft", "energy_above_hull_meV_per_atom": 70, "magnetic_order": "ferromagnetic"}, "notes_on_the_results": {"notes": ["Among the atoms of Sc, Vzz lies along 3 different directions.", "At Co, Ru and Sn, a coarser mesh of k-points may change the gradient by up to a quarter, or by 0.04 × 10²¹ V/m² where it is small."]}, "run_times": {"this_property": ["r²SCAN single point with electric field gradients, 2 runs (9 atoms, spin-polarised): 63 s (1,539 k-points) and 90 s (2,904 k-points) on 16 vCPUs (AMD EPYC)."]}}